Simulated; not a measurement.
{"formula": "Mn3VSb2(PO4)6", "space_group": "R3", "property": "band gap", "method": {"name": "HSE06, without phonons or spin–orbit coupling, but for the values that name the coupling", "program": "dft", "known_error": "In our tests on 44 magnetic insulators of 3d metals, HSE06 missed the measured gap, mostly an edge of absorption, by 0.7 eV on average, and was usually too wide."}, "notes": ["The least direct gap is taken within one spin.", "HSE06's band edges were sought on its k-mesh, at points where the ground state's bands lie at or near their edges, and where its own levels pointed to a narrower gap. So a place that symmetry doesn't fix is usually taken from those bands, and is only rough.", "HSE06 can hold up moments and open a false gap in a compound that is really a metal, as many with one d electron or a mixed valence are.", "That is with the moments along c, and is only an estimate, since a magnet's band edges may be other states in the two methods.", "Coordinates of k are in the reciprocal axes of the conventional cell.", "The remaining notes are on the crystal's structure and ground state.", "r²SCAN+U can choose the wrong magnetic order, or give one to a crystal that really has none."], "caution": "Some of these results are doubtful; see the notes after them.", "structure": {"cell": {"a": 8.428, "c": 22.809}, "sites": [["Mn", "3a", 0, 0, 0], ["Mn", "3a", 0, 0, 0.1719], ["Mn", "3a", 0, 0, 0.4863], ["V", "3a", 0, 0, 0.6947], ["Sb", "3a", 0, 0, 0.3148], ["Sb", "3a", 0, 0, 0.8594], ["P", "9b", 0.0056, 0.7218, 0.5886], ["P", "9b", 0.0234, 0.3589, 0.7551], ["O", "9b", 0.0302, 0.8253, 0.5323], ["O", "9b", -0.0448, 0.1537, 0.7422], ["O", "9b", 0.0286, 0.8249, 0.6445], ["O", "9b", 0.0395, 0.2357, 0.0328], ["O", "9b", 0.0593, 0.8534, 0.2558], ["O", "9b", 0.1548, 0.4127, 0.8067], ["O", "9b", 0.19, 0.4779, 0.102], ["O", "9b", 0.1521, 0.6588, 0.5871]], "relaxed_in": "r²SCAN+U (U = 1.7 eV on Mn and 1 eV on V)", "starting_structure": "a calculated one from the Materials Project"}, "values": {"band_gap_eV": 1.72, "gap_type": "indirect", "valence_top_at": "near k = (0.34, 0.22, 0.11)", "conduction_bottom_at": "zone-boundary point k = (0, 0.5, 1)", "least_direct_gap_eV": 1.77, "least_direct_gap_at": "near k = (0.58, −0.21, 0.67)", "band_gap_with_spin_orbit_eV": 1.72, "sizes_of_the_largest_moments_within_atomic_spheres_μB": {"Mn": 4.13, "V": 0.8}}, "ground_state": {"method": "r²SCAN+U", "program": "dft", "energy_above_hull_meV_per_atom": 91, "band_gap_eV": 0.94, "band_gap_with_spin_orbit_eV": 0.94, "magnetic_order": "ferrimagnetic", "kind_of_order_is_decided_in_this_method": false}, "notes_on_the_results": {"notes": ["Those differ slightly, which adds to the error of any difference between the runs, and can by itself fail a check.", "Both edges belong to the majority spin.", "HSE06's state is the lower of two that were found with the d or f orbitals filled differently, by 19 meV per atom.", "Spin–orbit coupling doesn't change the gap in r²SCAN+U on this structure, and so is taken not to change HSE06's.", "The remaining notes are on the crystal's structure and ground state.", "The crystal's relaxation moved far from the starting structure.", "The magnetic order is undecided, since the lowest states are too close to rank with confidence.", "The gap depends on the order: in r²SCAN+U and on the same k-points, another state, with a net moment of 14.0 μB per formula unit, has a gap that is 0.16 eV narrower."]}, "run_times": {"this_property": ["HSE06 single point with band energies (36 atoms, 16 k-points, bands at 5 k-points, spin-polarised): 8.8 min on 16 vCPUs (AMD EPYC).", "PBEsol+U single point, 3 runs (36 atoms, 9 k-points, spin-polarised): 39 s to 2.5 min each on 4 vCPUs (AMD EPYC), summing to 4.8 min.", "PBEsol+U single point (36 atoms, 9 k-points, spin-polarised): 1.9 min on 16 vCPUs (AMD EPYC).", "PBEsol+U search for the lowest filling of the orbitals (36 atoms, 9 k-points, spin-polarised, light settings): 6.5 min on 4 vCPUs (AMD EPYC).", "PBEsol+U single point, 3 runs (36 atoms, 9 k-points, spin-polarised): 31 to 52 s each on 4 vCPUs (AMD EPYC), summing to 2.1 min.", "HSE06 single point with band energies (36 atoms, 16 k-points, bands at 5 k-points, spin-polarised): 5.2 min on 16 vCPUs (AMD EPYC).", "Together these used 5.1 vCPU-hours."]}}